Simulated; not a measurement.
{"subject": "Diffusion of As along the Σ3 (111)[1-10] symmetric tilt boundary of Mo (bcc)", "series": ["Solutes and the host's own atoms diffusing along the Σ3 (111)[1-10] symmetric tilt boundary of Mo (bcc), in which the moving element changes", "Diffusion of As along grain boundaries of Mo (bcc), in which the boundary changes", "Diffusion of As along the Σ3 (111)[1-10] symmetric tilt boundary of metals, in which the host changes"], "method": "Plane-wave PAW r²SCAN, at a cutoff of 450 eV, with no spin–orbit coupling, zero-point energy, tunnelling or entropy. The periodic cell has 120 sites and one defect, 8.9 Å from its images. Its size is fixed, as are the atoms at its second boundary, 13.9 Å away. The perfect crystal's cell has 128 sites, and meshes that are about as dense. A learned potential proposed the defect's forms and the hops between them, some of several atoms at once, within about 4.5 Å of the boundary. An optimiser of ours then relaxed on r²SCAN's forces the forms that might be lowest, and the forms and saddles of the lowest routes, aiming at 0.03 eV/Å, on 6 k-points and with a Gaussian smearing of 0.25 eV. Those runs had no spin. Hops in which atoms pass from site to site in a ring round the cell were left out. Each relaxed hop was traced from end to end, in steps that move no atom by more than about 1 Å, so a short one may have no points but its ends and its top. No frequencies were calculated. Each energy is a single point on 30 k-points, with a search for lower electronic states, extrapolated from a smearing of 0.15 eV. There the program solves a few k-points and interpolates to the rest, and the search's trials take a coarser mesh. The other methods are such single points on r²SCAN's deciding structures, on 30 k-points, scaled to their own volume of Mo: PBEsol (300 eV, lengths × 0.9932) and RPBE (300 eV, lengths × 1.008). Lengths, charges and moments are r²SCAN's. A route is a chain of hops that carries As on without end, at least partly along the named direction, and its migration barrier is its highest point over that defect's lowest form. A guest and its vacancy or extra atom travel together, within about half the cell's width, so routes on which they part are left out. Each activation energy counts from the lowest state in its own cell, so where the boundary binds the mover it can have a higher one than the crystal and still carry more. An activation energy adds the cost of forming that defect from the lowest state of As in the same cell, with the host's atoms taken from or given to the perfect crystal.", "known_errors": "In random cases without a gap, a second search, twice as hard and on another potential, changed the easiest direction's value by 0.03 eV on average (2% of the mean value), and by over 0.1 eV in 4 of 32, and the other direction's by 0.02 eV on average (1% of the mean value), and by over 0.1 eV in 3 of 32. In tests, mostly of metals' grain boundaries, a new search in a cell of about twice the area changed the easiest direction's value by 0.15 eV on average (8% of the mean value), and by over 0.1 eV in 7 of 12, and the other direction's by 0.13 eV on average (6% of the mean value), and by over 0.1 eV in 3 of 11. One ordered boundary or interface at 0 K isn't a real one, which is more disordered and has many routes.", "lab_check": "This sort missed its lab check, of activation energies in metals. Differences between guests in one metal were off by 0.41 eV, or 148% of their measured size. Differences between metals' self-diffusion were off by 0.50 eV, or 54% of their measured size. Most guests' measurements are of the triple product, which includes segregation, and were compared with the route's top over the guest in the perfect crystal. The median of three of our higher-energy boundaries stood for a polycrystal. Each was taken in its easiest direction, though a real polycrystal needs the harder ones too.", "clean_boundary": {"method": "r²SCAN", "crystal": "bcc", "sigma": 3, "disorientation_deg": 60.0, "energy_J_m2": 2.026, "excess_volume_A": 0.26, "work_of_separation_J_m2": 4.41, "roomiest_hole_radius_A": 2.1, "roomiest_hole_radius_in_the_bulk_A": 1.76, "repeat_in_coincidence_cells": 1, "found_by": "A search of 2,861 trials on interatomic potentials, ranked by the learned PET-MAD, varied the grains' slide, the boundary's number of atoms and its repeat, at the crystal's composition. r²SCAN relaxed the lowest candidates, and this is the lowest of those that ended soundly, or the simplest that ties with it. Another form lies within 3% of its energy."}, "in_the_perfect_crystal": [{"defect": "As on a site", "searched": {"PET-MAD": {"starts": 5, "forms": 1}, "r²SCAN": {"forms": 1}}, "forms": [{"form": "A", "As": {"neighbours_A": {"Mo": [2.74, 2.75, 2.75, 2.75, 2.75, 2.75, 2.75, 2.75, 3.14, 3.14, 3.14, 3.14, 3.14, 3.15]}, "next_atom_beyond_those_A": 4.46, "Voronoi_volume_A3": 15.9, "from_the_nearest_Mo_site_A": 0.0, "Bader_charge_e": -0.84}, "over_the_lowest_form_eV": {"r²SCAN": 0.0}}], "lowest_form_over_the_lowest_state_of_As_here_eV": {"r²SCAN": 0.0, "PBEsol": 0.0, "RPBE": 0.0}}, {"defect": "As in place of Mo, with one Mo vacancy", "searched": {"PET-MAD": {"starts": 25, "forms": 5, "paths": 11}, "r²SCAN": {"forms": 2, "paths": 2}}, "forms": [{"form": "A", "As": {"neighbours_A": {"Mo": [2.68, 2.68, 2.68, 2.83, 2.83, 2.83, 2.95, 2.98, 2.98, 2.98, 3.29, 3.29, 3.29]}, "next_atom_beyond_those_A": 4.25, "Voronoi_volume_A3": 17.8, "from_the_nearest_Mo_site_A": 0.25, "Bader_charge_e": -0.81}, "emptiest_Mo_site_before_it_was_emptied": {"neighbours_A": {"Mo": [2.73, 2.73, 2.73, 2.73, 2.73, 2.73, 2.73, 2.73, 3.15, 3.15, 3.15, 3.15, 3.15, 3.15]}, "next_atom_beyond_those_A": 4.46, "Voronoi_volume_A3": 15.6}, "nearest_atom_to_that_site_now_A": 2.48, "As_to_that_A": 2.48, "over_the_lowest_form_eV": {"r²SCAN": 0.0}}, {"form": "B", "As": {"neighbours_A": {"Mo": [2.71, 2.71, 2.71, 2.71, 2.78, 2.78, 2.78, 2.78, 3.13, 3.13, 3.13, 3.13, 3.22]}, "next_atom_beyond_those_A": 4.39, "Voronoi_volume_A3": 16.2, "from_the_nearest_Mo_site_A": 0.07, "Bader_charge_e": -0.89}, "emptiest_Mo_site_before_it_was_emptied": {"neighbours_A": {"Mo": [2.73, 2.73, 2.73, 2.73, 2.73, 2.73, 2.73, 2.73, 3.15, 3.15, 3.15, 3.15, 3.15, 3.15]}, "next_atom_beyond_those_A": 4.46, "Voronoi_volume_A3": 15.6}, "nearest_atom_to_that_site_now_A": 2.7, "As_to_that_A": 3.08, "over_the_lowest_form_eV": {"r²SCAN": 0.33}}], "lowest_form_over_the_lowest_state_of_As_here_eV": {"r²SCAN": 2.51, "PBEsol": 2.51, "RPBE": 2.27}, "main_hops": [{"hop": 1, "between_forms": ["A", "A"], "atoms_that_move_A": [["As", 2.24]], "As_at_the_top": {"neighbours_A": {"Mo": [2.63, 2.63, 2.63, 2.63, 2.63, 2.63]}, "next_atom_beyond_those_A": 3.43, "Voronoi_volume_A3": 19.2, "Bader_charge_e": -0.67}, "top_over_its_two_ends_eV": {"r²SCAN": [0.37, 0.37]}, "top_over_the_lowest_form_eV": {"r²SCAN": 0.37}}, {"hop": 2, "between_forms": ["A", "B"], "atoms_that_move_A": [["Mo", 2.71]], "Mo_at_the_top": {"neighbours_A": {"As": [2.65], "Mo": [2.66, 2.66, 2.67, 2.69, 2.69]}, "next_atom_beyond_those_A": 3.27, "Voronoi_volume_A3": 19.3, "Bader_charge_e": 0.2}, "top_over_its_two_ends_eV": {"r²SCAN": [1.57, 1.25]}, "top_over_the_lowest_form_eV": {"r²SCAN": 1.57}}], "lowest_route_in_any_direction": {"hops_in_a_repeat": 5, "repeat_A": 2.74, "highest_hop": 2, "migration_barrier_eV": {"r²SCAN": 1.57, "PBEsol": 1.42, "RPBE": 1.38}}}, {"defect": "As as an interstitial, or on a site beside an interstitial Mo atom", "not_calculated": "The learned potential put this defect's forms, and any routes that it found, over 1 eV above another's."}], "at_the_boundary": [{"defect": "As on a site", "searched": {"PET-MAD": {"starts": 25, "forms": 9}, "r²SCAN": {"forms": 2}}, "forms": [{"form": "A", "As": {"height_A": 1.34, "neighbours_A": {"Mo": [2.44, 2.52, 2.61, 2.66, 2.67, 2.77, 2.84, 2.93, 2.94, 3.02, 3.16]}, "next_atom_beyond_those_A": 3.96, "Voronoi_volume_A3": 15.2, "from_the_nearest_Mo_site_A": 0.14, "Bader_charge_e": -0.98}, "over_the_lowest_form_eV": {"r²SCAN": 0.0}}], "lowest_form_over_the_lowest_state_of_As_here_eV": {"r²SCAN": 0.0, "PBEsol": 0.0, "RPBE": 0.0}}, {"defect": "As in place of Mo, with one Mo vacancy", "not_calculated": "The learned potential put this defect's forms, and any routes that it found, over 1 eV above another's."}, {"defect": "As as an interstitial, or on a site beside an interstitial Mo atom", "searched": {"PET-MAD": {"starts": 212, "forms": 47, "paths": 743}, "r²SCAN": {"forms": 4, "paths": 5, "further_tops_looked_at": 11}}, "forms": [{"form": "A", "As": {"height_A": 0.0, "neighbours_A": {"Mo": [2.33, 2.33, 2.66, 2.66, 2.67, 2.81, 2.81, 2.84, 2.86, 2.92, 2.94]}, "next_atom_beyond_those_A": 3.86, "Voronoi_volume_A3": 13.9, "from_the_nearest_Mo_site_A": 1.92, "Bader_charge_e": -0.88}, "over_the_lowest_form_eV": {"r²SCAN": 0.0}}, {"form": "B", "As": {"height_A": 0.08, "neighbours_A": {"Mo": [2.61, 2.63, 2.65, 2.77, 2.84, 2.84, 2.9, 2.93, 3.01, 3.22]}, "next_atom_beyond_those_A": 3.35, "Voronoi_volume_A3": 17.6, "from_the_nearest_Mo_site_A": 0.51, "Bader_charge_e": -0.8}, "Mo_atom_farthest_off_a_site": {"height_A": 0.04, "neighbours_A": {"Mo": [2.33, 2.35]}, "next_atom_beyond_those_A": 2.61, "Voronoi_volume_A3": 14.4, "from_the_nearest_Mo_site_A": 1.93}, "As_to_that_A": 2.61, "host_atoms_well_off_their_sites": 1, "over_the_lowest_form_eV": {"r²SCAN": 1.06}}, {"form": "C", "As": {"height_A": 0.08, "neighbours_A": {"Mo": [2.61, 2.62, 2.66, 2.76, 2.85, 2.86, 2.9, 2.92, 3.0, 3.24]}, "next_atom_beyond_those_A": 3.37, "Voronoi_volume_A3": 17.6, "from_the_nearest_Mo_site_A": 0.51, "Bader_charge_e": -0.8}, "Mo_atom_farthest_off_a_site": {"height_A": 0.03, "neighbours_A": {"Mo": [2.34, 2.35]}, "next_atom_beyond_those_A": 2.61, "Voronoi_volume_A3": 14.4, "from_the_nearest_Mo_site_A": 1.93}, "As_to_that_A": 2.61, "host_atoms_well_off_their_sites": 1, "over_the_lowest_form_eV": {"r²SCAN": 1.06}}], "lowest_form_over_the_lowest_state_of_As_here_eV": {"r²SCAN": 0.48, "PBEsol": 0.47, "RPBE": 0.43}, "main_hops": [{"hop": 1, "between_forms": ["A", "B"], "atoms_that_move_A": [["Mo", 2.2], ["As", 2.07]], "As_at_the_top": {"height_A": 0.05, "neighbours_A": {"Mo": [2.48, 2.58, 2.59, 2.65, 2.66, 2.67, 2.74, 2.94, 3.1]}, "next_atom_beyond_those_A": 3.64, "Voronoi_volume_A3": 16.7, "Bader_charge_e": -0.82}, "top_over_its_two_ends_eV": {"r²SCAN": [1.21, 0.15]}, "top_over_the_lowest_form_eV": {"r²SCAN": 1.21}}, {"hop": 2, "between_forms": ["A", "C"], "atoms_that_move_A": [["Mo", 2.19], ["As", 2.08]], "As_at_the_top": {"height_A": 0.05, "neighbours_A": {"Mo": [2.48, 2.57, 2.6, 2.65, 2.66, 2.66, 2.75, 2.94, 3.09]}, "next_atom_beyond_those_A": 3.64, "Voronoi_volume_A3": 16.7, "Bader_charge_e": -0.82}, "top_over_its_two_ends_eV": {"r²SCAN": [1.22, 0.15]}, "top_over_the_lowest_form_eV": {"r²SCAN": 1.22}}, {"hop": 3, "between_forms": ["A", "B"], "atoms_that_move_A": [["As", 2.79], ["Mo", 2.21]], "As_at_the_top": {"height_A": 0.0, "neighbours_A": {"Mo": [2.47, 2.55, 2.61, 2.65, 2.66, 2.67, 2.75, 3.01, 3.02]}, "next_atom_beyond_those_A": 3.64, "Voronoi_volume_A3": 16.7, "Bader_charge_e": -0.82}, "top_over_its_two_ends_eV": {"r²SCAN": [1.22, 0.16]}, "top_over_the_lowest_form_eV": {"r²SCAN": 1.22}}, {"hop": 4, "between_forms": ["A", "C"], "atoms_that_move_A": [["As", 2.79], ["Mo", 2.2]], "As_at_the_top": {"height_A": 0.02, "neighbours_A": {"Mo": [2.48, 2.55, 2.61, 2.65, 2.65, 2.67, 2.75, 2.99, 3.04]}, "next_atom_beyond_those_A": 3.64, "Voronoi_volume_A3": 16.8, "Bader_charge_e": -0.82}, "top_over_its_two_ends_eV": {"r²SCAN": [1.22, 0.16]}, "top_over_the_lowest_form_eV": {"r²SCAN": 1.22}}], "lowest_route_along_[1-10]": {"hops_in_a_repeat": 2, "repeat_A": {"[1-10]": 4.46, "[11-2]": 0.0}, "highest_hop": 4, "migration_barrier_eV": {"r²SCAN": 1.22, "PBEsol": 1.25, "RPBE": 1.12}}, "lowest_route_along_[11-2]": {"hops_in_a_repeat": 2, "repeat_A": {"[1-10]": 2.23, "[11-2]": 3.86}, "highest_hop": 3, "migration_barrier_eV": {"r²SCAN": 1.22, "PBEsol": 1.25, "RPBE": 1.12}}}], "result": {"in the perfect crystal": {"carried_in_r²SCAN_by": "As in place of Mo, with one Mo vacancy", "activation_energy_eV": {"r²SCAN": 4.08, "PBEsol": 3.93, "RPBE": 3.65}}, "along [1-10]": {"carried_in_r²SCAN_by": "As as an interstitial, or on a site beside an interstitial Mo atom", "activation_energy_eV": {"r²SCAN": 1.7, "PBEsol": 1.72, "RPBE": 1.55}}, "along [11-2]": {"carried_in_r²SCAN_by": "As as an interstitial, or on a site beside an interstitial Mo atom", "activation_energy_eV": {"r²SCAN": 1.7, "PBEsol": 1.72, "RPBE": 1.55}}, "segregation_energy_eV_negative_if_bound": {"r²SCAN": -1.29, "PBEsol": -1.09, "RPBE": -1.11}, "easiest_top_over_the_lowest_state_in_the_perfect_crystal_eV": {"r²SCAN": 0.41, "PBEsol": 0.63, "RPBE": 0.44}, "easiest_direction_less_the_perfect_crystal_eV": {"r²SCAN": -2.38, "PBEsol": -2.21, "RPBE": -2.1}, "agreement": "The methods agree on the sign. In r²SCAN, PBEsol and RPBE the activation energy is lower along the boundary. They span 0.28 eV, or 12% of the largest.", "with_the_segregation_energy_counted": {"about": "That difference plus the segregation energy is the change in the activation energy of the flux of As, while it's dilute and in equilibrium with the perfect crystal. A strongly bound one soon fills its sites, and then gains less.", "easiest_direction_less_the_perfect_crystal_eV": {"r²SCAN": -3.67, "PBEsol": -3.3, "RPBE": -3.21}, "agreement": "The methods agree on the sign. In r²SCAN, PBEsol and RPBE that flux has a lower activation energy along the boundary. They span 0.46 eV, or 13% of the largest."}, "log10_rates": {"about": "The common logarithm of (kT/h) exp(−E/kT), per second, with that activation energy as E. The prefactor is assumed, and entropies and correlation are left out, so it may be off by a few powers of ten.", "at_100_C": {"easiest direction": {"r²SCAN": -10.1, "PBEsol": -10.3, "RPBE": -8.0, "spread": 2.3}, "perfect crystal": {"r²SCAN": -42.2, "PBEsol": -40.2, "RPBE": -36.4, "spread": 5.8}}, "at_400_C": {"easiest direction": {"r²SCAN": 0.4, "PBEsol": 0.3, "RPBE": 1.5, "spread": 1.2}, "perfect crystal": {"r²SCAN": -17.4, "PBEsol": -16.3, "RPBE": -14.2, "spread": 3.2}}}}, "structures": {"of": "As as an interstitial, or on a site beside an interstitial Mo atom, at the boundary, relaxed in r²SCAN", "cell_A": [[8.9117, 0.0, 0.0], [4.4559, 7.7178, 0.0], [0.0, 0.0, 27.8113]], "boundary_at_z_A": 13.91, "symbols": "Mo Mo Mo Mo Mo Mo Mo Mo Mo Mo Mo Mo Mo Mo Mo Mo Mo Mo Mo Mo Mo Mo Mo Mo Mo Mo Mo Mo Mo Mo Mo Mo Mo Mo Mo Mo Mo Mo Mo Mo Mo Mo Mo Mo Mo Mo Mo Mo Mo Mo Mo Mo Mo Mo Mo Mo Mo Mo Mo Mo Mo Mo Mo Mo Mo Mo Mo Mo Mo Mo Mo Mo Mo Mo Mo Mo Mo Mo Mo Mo Mo Mo Mo Mo Mo Mo Mo Mo Mo Mo Mo Mo Mo Mo Mo Mo Mo Mo Mo Mo Mo Mo Mo Mo Mo Mo Mo Mo Mo Mo Mo Mo Mo Mo Mo Mo Mo Mo Mo Mo As", "lowest_form_A": [[3.34, 1.93, 0.01], [1.06, 0.78, 1.22], [5.52, 3.34, 1.92], [5.62, 3.09, 25.91], [1.17, 0.51, 26.6], [5.57, 5.79, 0.01], [3.29, 4.64, 1.22], [7.74, 7.2, 1.92], [7.85, 6.95, 25.91], [3.4, 4.37, 26.6], [7.8, 1.93, 0.01], [5.51, 0.78, 1.22], [9.97, 3.34, 1.92], [10.08, 3.09, 25.91], [5.63, 0.51, 26.6], [10.03, 5.79, 0.01], [7.74, 4.64, 1.22], [12.2, 7.2, 1.92], [12.31, 6.95, 25.91], [7.85, 4.37, 26.6], [3.29, 2.06, 2.84], [1.06, 0.76, 3.77], [5.52, 3.34, 4.64], [3.29, 2.05, 5.54], [1.06, 0.76, 6.46], [5.52, 3.32, 7.36], [3.3, 2.04, 8.28], [1.08, 0.75, 9.18], [5.51, 3.3, 10.05], [3.3, 2.02, 11.04], [1.07, 0.72, 11.95], [5.54, 3.29, 12.66], [3.34, 1.93, 13.91], [5.6, 3.14, 15.16], [1.15, 0.56, 15.88], [3.38, 1.84, 16.78], [5.59, 3.11, 17.77], [1.16, 0.55, 18.64], [3.39, 1.83, 19.55], [5.61, 3.1, 20.47], [1.16, 0.53, 21.36], [3.39, 1.81, 22.28], [5.62, 3.09, 23.18], [1.17, 0.52, 24.05], [3.4, 1.8, 24.99], [5.51, 5.92, 2.84], [3.29, 4.62, 3.77], [7.75, 7.2, 4.64], [5.52, 5.91, 5.54], [3.29, 4.62, 6.46], [7.75, 7.2, 7.36], [5.52, 5.9, 8.26], [3.3, 4.6, 9.18], [7.76, 7.2, 10.05], [5.5, 5.9, 10.96], [3.3, 4.58, 11.94], [7.76, 7.16, 12.68], [5.49, 5.84, 13.89], [7.83, 7.0, 15.18], [3.38, 4.43, 15.87], [5.58, 5.71, 16.86], [7.84, 7.0, 17.77], [3.39, 4.39, 18.64], [5.61, 5.69, 19.56], [7.84, 6.98, 20.47], [3.39, 4.39, 21.36], [5.62, 5.67, 22.28], [7.85, 6.96, 23.18], [3.39, 4.38, 24.05], [5.62, 5.66, 24.98], [7.74, 2.06, 2.84], [5.52, 0.76, 3.77], [9.98, 3.34, 4.64], [7.75, 2.04, 5.54], [5.52, 0.76, 6.46], [9.99, 3.32, 7.36], [7.75, 2.03, 8.26], [5.52, 0.75, 9.19], [10.0, 3.3, 10.05], [7.76, 1.99, 10.97], [5.54, 0.72, 11.95], [9.99, 3.29, 12.65], [7.8, 1.83, 13.94], [10.06, 3.14, 15.14], [5.6, 0.56, 15.88], [7.84, 1.81, 16.86], [10.09, 3.11, 17.77], [5.61, 0.55, 18.64], [7.84, 1.82, 19.56], [10.08, 3.1, 20.46], [5.62, 0.53, 21.36], [7.85, 1.8, 22.28], [10.08, 3.09, 23.18], [5.62, 0.52, 24.05], [7.85, 1.8, 24.98], [9.97, 5.92, 2.84], [7.75, 4.62, 3.77], [12.2, 7.2, 4.65], [9.98, 5.91, 5.54], [7.75, 4.62, 6.44], [12.21, 7.19, 7.37], [9.99, 5.9, 8.26], [7.75, 4.61, 9.06], [12.21, 7.17, 10.07], [10.01, 5.9, 10.96], [7.75, 4.61, 11.58], [12.22, 7.14, 12.68], [10.09, 5.83, 13.92], [12.28, 7.0, 15.15], [7.85, 4.4, 16.24], [10.1, 5.71, 16.86], [12.29, 6.98, 17.75], [7.84, 4.4, 18.76], [10.08, 5.69, 19.56], [12.3, 6.97, 20.45], [7.85, 4.39, 21.38], [10.08, 5.67, 22.28], [12.31, 6.95, 23.18], [7.85, 4.38, 24.06], [10.08, 5.66, 24.98], [7.78, 4.49, 13.91]], "top_of_the_easiest_route_A": [[3.34, 1.93, 0.01], [1.06, 0.78, 1.22], [5.52, 3.34, 1.92], [5.62, 3.09, 25.91], [1.17, 0.51, 26.6], [5.57, 5.79, 0.01], [3.29, 4.64, 1.22], [7.74, 7.2, 1.92], [7.85, 6.95, 25.91], [3.4, 4.37, 26.6], [7.8, 1.93, 0.01], [5.51, 0.78, 1.22], [9.97, 3.34, 1.92], [10.08, 3.09, 25.91], [5.63, 0.51, 26.6], [10.03, 5.79, 0.01], [7.74, 4.64, 1.22], [12.2, 7.2, 1.92], [12.31, 6.95, 25.91], [7.85, 4.37, 26.6], [3.29, 2.06, 2.84], [1.07, 0.76, 3.77], [5.52, 3.33, 4.64], [3.3, 2.04, 5.55], [1.07, 0.75, 6.46], [5.53, 3.33, 7.36], [3.3, 2.03, 8.26], [1.08, 0.72, 9.17], [5.52, 3.32, 10.04], [3.28, 2.01, 10.98], [1.11, 0.7, 11.93], [5.55, 3.23, 12.67], [3.41, 1.9, 13.93], [5.61, 3.1, 15.16], [1.14, 0.57, 15.89], [3.34, 1.86, 16.85], [5.59, 3.16, 17.79], [1.15, 0.55, 18.65], [3.37, 1.84, 19.56], [5.61, 3.13, 20.46], [1.16, 0.54, 21.37], [3.39, 1.82, 22.28], [5.62, 3.1, 23.18], [1.16, 0.53, 24.05], [3.4, 1.8, 24.98], [5.52, 5.92, 2.84], [3.29, 4.62, 3.77], [7.75, 7.19, 4.64], [5.52, 5.9, 5.54], [3.29, 4.61, 6.46], [7.75, 7.17, 7.36], [5.53, 5.88, 8.26], [3.29, 4.59, 9.19], [7.76, 7.15, 10.04], [5.53, 5.83, 10.98], [3.35, 4.56, 11.95], [7.68, 7.1, 12.63], [5.56, 5.7, 13.92], [7.73, 7.01, 15.21], [3.41, 4.41, 15.89], [5.59, 5.68, 16.85], [7.82, 7.0, 17.78], [3.37, 4.42, 18.64], [5.61, 5.7, 19.56], [7.83, 6.97, 20.47], [3.38, 4.4, 21.36], [5.62, 5.68, 22.28], [7.85, 6.96, 23.18], [3.39, 4.39, 24.05], [5.62, 5.66, 24.98], [7.74, 2.06, 2.84], [5.52, 0.76, 3.77], [9.98, 3.33, 4.64], [7.75, 2.04, 5.54], [5.53, 0.74, 6.46], [9.98, 3.32, 7.36], [7.76, 2.03, 8.26], [5.53, 0.73, 9.11], [10.0, 3.3, 10.06], [7.8, 2.0, 10.96], [5.54, 0.78, 11.66], [10.04, 3.2, 12.63], [7.76, 1.91, 13.92], [10.09, 3.09, 15.16], [5.61, 0.63, 16.16], [7.87, 1.86, 16.86], [10.06, 3.14, 17.76], [5.61, 0.55, 18.71], [7.84, 1.84, 19.56], [10.06, 3.12, 20.46], [5.61, 0.54, 21.37], [7.84, 1.82, 22.28], [10.07, 3.1, 23.18], [5.62, 0.53, 24.05], [7.85, 1.8, 24.98], [9.97, 5.91, 2.84], [7.75, 4.62, 3.77], [12.2, 7.19, 4.65], [9.98, 5.9, 5.55], [7.76, 4.61, 6.46], [12.22, 7.17, 7.36], [9.99, 5.88, 8.29], [7.77, 4.59, 9.18], [12.23, 7.15, 10.05], [10.02, 5.86, 11.06], [7.73, 4.51, 11.85], [12.37, 7.14, 12.64], [10.1, 7.56, 13.89], [12.4, 7.0, 15.18], [7.78, 4.38, 15.98], [10.08, 5.71, 16.76], [12.3, 6.99, 17.77], [7.84, 4.42, 18.65], [10.06, 5.69, 19.54], [12.3, 6.97, 20.46], [7.84, 4.4, 21.36], [10.07, 5.68, 22.28], [12.3, 6.96, 23.18], [7.85, 4.39, 24.05], [10.08, 5.66, 24.98], [9.24, 5.24, 13.93]]}, "run_times": ["search for forms and paths on the learned potential PET-MAD, 15 runs (120 to 129 atoms): 1 to 2,952 s each on 8 vCPUs (AMD EPYC 9755).", "search for forms and paths on the learned potential PET-MAD, 2 runs (119 to 121 atoms): 2,195 to 2,952 s each on 16 vCPUs (Intel Xeon 6975P-C, Intel Xeon Platinum 8488C).", "force constants on the learned potential PET-MAD, from which DFT's optimiser starts, 6 runs (120 to 121 atoms): 47 to 87 s each on 8 vCPUs (AMD EPYC 9755).", "r²SCAN relaxations of forms, paths and saddles in the DFT code, 8 runs (120 to 121 atoms): 15 to 97 s each on one H100.", "r²SCAN single point, with a search for lower electronic states, in the DFT code, 13 runs (120 to 128 atoms): 34 to 57 s each on one H100.", "PBEsol stresses of the perfect crystal, for its lattice, in the DFT code (1 atoms): 5 s on 16 vCPUs (AMD EPYC).", "PBEsol single point, with a search for lower electronic states, in the DFT code, 9 runs (120 to 128 atoms): 20 to 29 s each on one H100.", "RPBE stresses of the perfect crystal, for its lattice, in the DFT code (1 atoms): 4 s on 16 vCPUs (AMD EPYC).", "RPBE single point, with a search for lower electronic states, in the DFT code, 9 runs (120 to 128 atoms): 16 to 23 s each on one H100.", "r²SCAN single point, with a search for lower electronic states, in the DFT code, 2 runs (120 to 128 atoms): 265 to 537 s each on 16 vCPUs (AMD EPYC).", "PBEsol single point, with a search for lower electronic states, in the DFT code, 2 runs (120 to 128 atoms): 143 to 201 s each on 16 vCPUs (AMD EPYC).", "RPBE single point, with a search for lower electronic states, in the DFT code, 2 runs (120 to 128 atoms): 108 to 193 s each on 16 vCPUs (AMD EPYC).", "r²SCAN relaxations of forms, paths and saddles in the DFT code, 5 runs (127 to 128 atoms): 483 to 1,079 s each on 8 vCPUs (AMD EPYC 9755)."]}